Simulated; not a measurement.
{"series": "Ions by the loss of F from SF5X, in the gas", "what_changes": "the ligand X", "about": "These values are gathered from the members' own records, and the series may have further members that aren't given here. A pair of members is compared in the methods that have both. The methods disagree on it if two put it in opposite orders, each by more than any stated margin, and it's otherwise too close to tell if one is within that margin. Signs are counted likewise. A percentage is null where the mean size is within the margin. Agreement between methods doesn't show that they're right.", "quantities": [{"quantity": "the threshold at 0 K of dissociative attachment, with the electron on what is lost, in eV"}, {"quantity": "the threshold at 0 K of dissociative ionisation, in eV", "methods_and_checks": ["A threshold is the least energy that an electron has to bring for the parts at rest, with no barrier or resonance calculated, and a negative one means that the step gives out energy. Single points in PySCF, in a triple-zeta basis with diffuse functions (quadruple zeta for CCSD(T)), on ωB97X-D3(BJ) structures, with a shared spin–orbit shift and, unless the value is vertical, zero-point energy. A member may never have been made. Each ion has the lowest form that any start reached. Other isomers weren't searched for, and may lie lower. The check that follows covers only the members that are marked as within it. On 16 measured thresholds of dissociative ionisation (of halomethanes, three hydrides and three carbonyls), ωB97M-V is off by a mean of 0.25 eV (2.1%), which passes the limit of 3% that was set beforehand, as do its trends."], "members": [{"member": "e⁻ + SF6 → SF5⁺ + F + 2 e⁻ (X = F)", "ωB97M-V": 13.97, "PBE0-D3(BJ)": 13.9, "r²SCAN-D4": 14.01, "B2GP-PLYP-D3(BJ)": 13.94, "CCSD(T)": 14.03}, {"member": "e⁻ + SF5Cl → SF4Cl⁺ + F + 2 e⁻ (X = Cl)", "ωB97M-V": 13.21, "PBE0-D3(BJ)": 13.14, "r²SCAN-D4": 13.27, "B2GP-PLYP-D3(BJ)": 13.17, "CCSD(T)": 13.26}, {"member": "e⁻ + SF5Br → SF4Br⁺ (as loosely held pieces) + F + 2 e⁻ (X = Br)", "note": "SF4Br⁺ has 1 stretched or broken S–F bond (2.43 Å), 1 stretched or broken S–Br bond (3.92 Å) and 1 new F–Br contact at a bonding distance (1.79 Å). Without the long bonds, its pieces are SF3 (Hirshfeld charge +0.87) and FBr (Hirshfeld charge +0.13). So this value isn't comparable with an intact ion's.", "ωB97M-V": 12.71, "PBE0-D3(BJ)": 12.91, "r²SCAN-D4": 13.16, "B2GP-PLYP-D3(BJ)": 12.7, "CCSD(T)": 12.78}], "agreement": {"margin": 0.05, "all methods": {"on_each_member's_sign": {"agree": 3, "disagree": 0}, "on_each_pair's_order": {"agree": 3, "disagree": 0}}, "PBE0-D3(BJ) against ωB97M-V": {"on_each_member's_sign": {"agree": 3, "disagree": 0}, "on_each_pair's_order": {"agree": 3, "disagree": 0}, "mean_difference": 0.02, "mean_absolute_difference_as_percent_of_the_mean_size": 0.9, "mean_absolute_difference_in_changes_between_members_as_percent_of_their_mean_size": 21.4}, "r²SCAN-D4 against ωB97M-V": {"on_each_member's_sign": {"agree": 3, "disagree": 0}, "on_each_pair's_order": {"agree": 3, "disagree": 0}, "mean_difference": 0.183, "mean_absolute_difference_as_percent_of_the_mean_size": 1.4, "mean_absolute_difference_in_changes_between_members_as_percent_of_their_mean_size": 32.5}, "B2GP-PLYP-D3(BJ) against ωB97M-V": {"on_each_member's_sign": {"agree": 3, "disagree": 0}, "on_each_pair's_order": {"agree": 3, "disagree": 0}, "mean_difference": -0.0267, "mean_absolute_difference_as_percent_of_the_mean_size": 0.2, "mean_absolute_difference_in_changes_between_members_as_percent_of_their_mean_size": 2.4}, "CCSD(T) against ωB97M-V": {"on_each_member's_sign": {"agree": 3, "disagree": 0}, "on_each_pair's_order": {"agree": 3, "disagree": 0}, "mean_difference": 0.06, "mean_absolute_difference_as_percent_of_the_mean_size": 0.5, "mean_absolute_difference_in_changes_between_members_as_percent_of_their_mean_size": 1.6}}}, {"quantity": "the threshold at 0 K of dissociative attachment, with the electron on what remains, in eV"}]}